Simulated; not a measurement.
{"formula": "ScNbSi2O8", "space_group": "I-4m2", "property": "elastic stiffness", "method": {"name": "r²SCAN, from the stresses under strains of about 1% with the atoms relaxed, at 0 K", "program": "dft", "known_error": "In our tests of r²SCAN on semiconductors and insulators without moments, the bulk modulus was typically 6% from the measured one (167 crystals), and the shear modulus 4%, mostly too high (57)."}, "notes": ["The constants are the independent ones, in Voigt's notation, with x along a and y in the plane of a and b.", "The first three moduli are a polycrystal's, as Hill's means of Reuss's and Voigt's bounds, and they give the sound speeds and the Debye temperature. The hydrostatic bulk modulus is a single crystal's, in the limit of zero pressure. The minimum conductivity is Cahill's estimate of what vibrations alone would carry in the same solid fully disordered, at high temperature, and isn't the crystal's.", "An elastically stable crystal can still have unstable vibrations.", "The remaining notes are on the crystal's structure and ground state.", "In a wide-gap oxide of Ti, V, Nb, Ta, Mo or W, the gap in r²SCAN is typically 0 to 15% below the measured edge of absorption, by our tests."], "structure": {"cell": {"a": 6.491, "c": 5.913}, "sites": [["Sc", "2a", 0, 0, 0], ["Nb", "2c", 0, 0.5, 0.25], ["Si", "2b", 0, 0, 0.5], ["Si", "2d", 0, 0.5, 0.75], ["O", "8i", 0.1924, 0, 0.6754], ["O", "8i", 0.3184, 0, 0.0621]], "relaxed_in": "r²SCAN", "starting_structure": "a calculated one from the Alexandria database"}, "values": {"bulk_modulus_GPa": 231, "shear_modulus_GPa": 112, "young_modulus_GPa": 288, "poisson_ratio": 0.29, "elastically_stable": true, "elastic_constants_GPa": {"C11": 419, "C12": 76.0, "C13": 155, "C33": 491, "C44": 111, "C66": 58.8}, "density_g_per_cm3": 4.29, "hydrostatic_bulk_modulus_GPa": 228, "bulk_modulus_bounds_GPa": [228, 234], "shear_modulus_bounds_GPa": [104, 119], "universal_anisotropy_index": 0.74, "bulk_over_shear_modulus": 2.07, "young_moduli_along_x_y_z_GPa": [368, 368, 393], "linear_compressibilities_along_x_y_z_per_TPa": [1.72, 1.72, 0.95], "longitudinal_sound_speed_km_per_s": 9.4, "transverse_sound_speed_km_per_s": 5.1, "mean_sound_speed_km_per_s": 5.69, "debye_temperature_K": 777, "minimum_lattice_thermal_conductivity_W_per_m_K": 2.3}, "ground_state": {"method": "r²SCAN", "program": "dft", "energy_above_hull_meV_per_atom": 44, "magnetic_order": "none"}, "run_times": {"this_property": ["r²SCAN relaxation in a fixed cell for the elastic constants, 4 runs (12 atoms, 192 k-points): from 10 s (3 steps) to 20 s (6 steps) on 16 vCPUs (AMD EPYC), summing to 57 s."]}}